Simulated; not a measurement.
{"formula": "Ni2ZnGe", "space_group": "Fm-3m", "property": "surface energy and work function", "of": {"face": "(1 0 0)", "terminations": ["2 Ni, with ZnGe at 1.43 Å beneath it as cut", "ZnGe, with 2 Ni at 1.43 Å beneath it as cut"]}, "method": {"name": "r²SCAN on a slab", "program": "dft", "known_error": "In our r²SCAN tests, work functions were 0.2 eV too low on average and up to 0.7 (37 faces of 16 crystals), and five elements' mean surface energies within 21% of measurement; compounds' are untested."}, "notes": ["The slab has no spin, so any moment that Ni would take up at the face is left out.", "The surface stress is rough: in our test on one face of a metal, it went from 0.8 to 1.9 N/m with the mesh and the thickness.", "The cut breaks 24.3 Ni–Ge (2.48 Å), 24.3 Ni–Zn (2.48 Å), 12.2 Ni–Ni (2.87 Å) and 12.2 Zn–Ge (2.87 Å) bonds per nm², for the two new faces together.", "The slab's two sides differ, so its energy and stress are their means, and any pair of numbers is in the order of the terminations.", "The slab is bare and stoichiometric. A learned potential (PET-OMat) chose its cut and starting positions, from which r²SCAN relaxed it, with its middle held. A reconstruction may have been missed, and no other thickness was tried."], "values": {"mean_surface_energy_J_per_m2": 1.78, "work_function_eV": [4.7, 4.29], "mean_tensile_surface_stress_averaged_over_directions_N_per_m": 2.0, "outer_atoms_move_out_from_slab_middle_A": [{"Ni": -0.17}, {"Zn": -0.02, "Ge": 0.08}]}, "structure": {"cell": {"a": 5.736}, "sites": [["Ni", "8c", 0.25, 0.25, 0.25], ["Zn", "4a", 0, 0, 0], ["Ge", "4b", 0.5, 0.5, 0.5]], "relaxed_in": "r²SCAN", "starting_structure": "a calculated one from the Materials Project", "slab": {"atoms": 20, "thickness_A": 14.3, "surface_cell": {"a": 4.06, "b": 4.06, "gamma": 90.0}}}, "ground_state": {"method": "r²SCAN", "program": "dft", "energy_above_hull_meV_per_atom": 49, "magnetic_order": "none"}, "notes_on_the_results": {"notes": ["Another cut of this face gives 1.66 J/m².", "Another cut of this face gives 1.76 J/m²."]}, "run_times": {"this_property": ["The learned potential PET-OMat, first guess at the structure, which DFT may not use (4 atoms): 9 s on 4 vCPUs (AMD EPYC).", "The learned potential PET-OMat, screening and relaxations of candidate slabs, 3 runs (at most 112 atoms): from 29 s (1 face) to 78 s (7 faces) on 16 vCPUs, summing to 2.4 min.", "r²SCAN relaxation in a fixed cell (28 atoms, 63 k-points, cell with vacuum, 4 steps): 88 s on 4 vCPUs (Intel Xeon Platinum 8488C).", "r²SCAN single point (28 atoms, 140 k-points, cell with vacuum): 72 s on 16 vCPUs (AMD EPYC).", "r²SCAN single point (4 atoms, 4,480 k-points): 41 s on 4 vCPUs (Intel Xeon 6975P-C).", "r²SCAN relaxation in a fixed cell, 6 runs (cell with vacuum): from 18 s (20 atoms, 81 k-points, 5 steps) to 88 s (40 atoms, 54 k-points, 4 steps) on 16 vCPUs (AMD EPYC), summing to 4.6 min.", "r²SCAN single point, 7 runs: from 21 s (20 atoms, 196 k-points, cell with vacuum) to 1.9 min (40 atoms, 112 k-points, cell with vacuum) on 16 vCPUs (AMD EPYC), summing to 6.3 min.", "r²SCAN single point, 3 runs: from 38 s (4 atoms, 3,920 k-points) to 63 s (8 atoms, 2,300 k-points) on 4 vCPUs (AMD EPYC), summing to 2.3 min.", "Together these used 4.2 vCPU-hours.", "These runs were for 7 cuts of its faces together."]}}